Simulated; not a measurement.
{"formula": "Cs3CrCl7", "space_group": "P2_1/c", "property": "relaxed structure and formation energy", "method": {"name": "r²SCAN+U+rVV10 (U = 1 eV on Cr)", "program": "dft", "known_error": "On oxides and halides with a U in our tests, it missed measured formation enthalpies by 0.03 eV per atom and volumes by 2% on average. Its competing phases and elements may have used any of our builds. Put on one zero, their energies agreed within 0.13 meV per atom in nine of ten, but about one magnetic run in fifty ended in another state."}, "notes": ["A learned potential took the relaxation's first steps, and DFT finished it. No distortion of lower symmetry was looked for, except any that an order of spins or orbitals brings, so the crystal may be unstable against one.", "The hull is built from a list of measured and predicted phases of these elements, in the same method. Most of those were relaxed by a learned potential and then loosely by DFT, which in a few left the potential's cell as it was.", "The energies of the metals with a U, and of O₂, F₂ and Cl₂, each have a shift that is fitted to measured formation enthalpies.", "The states at the Fermi level are averaged over about 0.1 eV.", "A label such as Cs1 counts that element's sites, in the structure's order.", "The formation energy is relative to bcc Cs, Cr's fitted energy and Cl₂'s fitted energy.", "r²SCAN+U+rVV10 can choose the wrong magnetic order, or give one to a crystal that really has none.", "With a U, an order of the d orbitals can distort a crystal far more than it really does."], "caution": "Some of these results are doubtful; see the notes after them.", "values": {"formation_energy_eV_per_atom": -1.773, "energy_above_hull_meV_per_atom": 71, "band_gap_eV": 0.0, "states_at_fermi_level_per_eV_per_atom": 0.53, "unenhanced_sommerfeld_coefficient_mJ_per_K2_per_mol_of_atoms": 1.24, "density_g_per_cm3": 3.44, "volume_Å3_per_atom": 30.63, "magnetic_order": "ferromagnetic", "kind_of_order_is_decided_in_this_method": true, "net_moment_μB_per_formula_unit": 2.0, "dimensions_of_bonding": 3, "is_polar": false, "nearest_neighbours_Å": {"Cr–Cl": 2.29, "Cs–Cl": 3.46}, "neighbours": {"Cs1": "10 Cl at 3.56 to 3.74 Å", "Cs2": "10 Cl at 3.46 to 3.62 Å", "Cr": "6 Cl (2 at 2.29, 2 at 2.31 and 2 at 2.32 Å) [CrCl₆ octahedron]", "Cl1": "6 Cs (2 at 3.56, 2 at 3.59 and 2 at 3.62 Å)", "Cl2, Cl3 and Cl4": "1 Cr at 2.29 to 2.32 Å and 4 Cs at 3.46 to 3.74 Å"}, "lowest_mixture_of_other_formulas": [{"formula": "Cs3Cr2Cl9", "space_group": "P6_3/mmc", "share_of_atoms": 0.636, "formation_energy_eV_per_atom": -1.889, "structure_is_from": "the Materials Project"}, {"formula": "CsCl", "space_group": "Pm-3m", "share_of_atoms": 0.182, "formation_energy_eV_per_atom": -2.285, "structure_is_from": "the Materials Project"}, {"formula": "CsCl3", "space_group": "Pnma", "share_of_atoms": 0.182, "formation_energy_eV_per_atom": -1.248, "structure_is_by_analogy": true}], "energy_above_that_mixture_meV_per_atom": 71}, "structure": {"cell": {"a": 7.116, "b": 10.45, "c": 9.062, "beta": 90.16}, "sites": [["Cs", "2a", 0, 0, 0], ["Cs", "4e", 0.4991, 0.1855, 0.6664], ["Cr", "2c", 0, 0, 0.5], ["Cl", "2b", 0.5, 0, 0], ["Cl", "4e", 0.0002, 0.6759, 0.8487], ["Cl", "4e", 0.2295, 0.593, 0.1461], ["Cl", "4e", 0.2314, 0.0926, 0.3552]], "relaxed_in": "r²SCAN+U+rVV10 (U = 1 eV on Cr)", "before_relaxation": {"source": "a calculated one from the Alexandria database", "space_group": "P4/mbm", "cell": {"a": 10.117, "c": 7.275}, "sites": [["Cs", "2a", 0, 0, 0], ["Cs", "4h", 0.1801, 0.6801, 0.5], ["Cr", "2d", 0, 0.5, 0], ["Cl", "2b", 0, 0, 0.5], ["Cl", "4g", 0.1617, 0.6617, 0], ["Cl", "8k", 0.3863, 0.8863, 0.2248]]}}, "notes_on_the_results": {"notes": ["The crystal's structure is within 0.1 Å of space group Pbam.", "The crystal's relaxation began in space group P4/mbm with 22 atoms in the primitive cell, and didn't keep that symmetry.", "No other structure of this formula was found to lie lower.", "Occupations of the d shells' natural orbitals, out of 1 for each spin, with U = 1 eV on Cr: Cr, majority 0.98 × 2, 0.56, 0.48, 0.44 and minority 0.34, 0.32, 0.13, 0.11 × 2.", "The electrons with a U may settle in several states, and this is the lowest that a search found in this cell. The orbitals with a U have less symmetry than the starting structure, and the atoms were free to follow.", "Any gap is under 0.05 eV. Its Fermi level lies about 0.2 eV below a gap of about 2.4 eV, with 2 holes between them for every 22 atoms.", "The crystal comes out as a metal with its U, which suits insulators: a U favours moments, and an order of charges or orbitals that would open a gap can be missed."]}, "run_times": {"relaxation_and_ground_state": ["The learned potential PET-OMat, first guess at the structure, which DFT may not use (22 atoms): 8 s on 4 vCPUs (AMD EPYC).", "r²SCAN+U+rVV10 single point, 3 runs (22 atoms, 16 k-points, spin-polarised): 88 s to 2.6 min each on 4 vCPUs (Intel Xeon), summing to 6.2 min.", "r²SCAN+U+rVV10 single point, 29 runs: from 21 s (22 atoms, 12 k-points, spin-polarised, light settings) to 4.8 min (88 atoms, 16 k-points, spin-polarised, light settings) on 16 vCPUs (Intel Xeon), summing to 30 min.", "r²SCAN+U+rVV10 search for the lowest filling of the orbitals, 3 runs (22 atoms, 4 k-points, spin-polarised, light settings): 2.6 to 69 min each on 4 vCPUs (Intel Xeon), summing to 86 min.", "r²SCAN+U+rVV10 single point, 2 runs (22 atoms, 16 k-points, spin-polarised): 83 s to 3.6 min each on 4 vCPUs.", "r²SCAN+U+rVV10 relaxation, 10 runs (spin-polarised): from 69 s (22 atoms, 24 k-points, 9 steps) to 18 min (88 atoms, 3×3×3 k-mesh, 7 steps) on 16 vCPUs, summing to 80 min.", "r²SCAN+U+rVV10 single point with band energies, 3 runs (22 atoms, 192 k-points, spin-polarised): from 2.2 min (bands at 10 k-points) to 4.5 min (bands at 127 k-points) on 16 vCPUs (Intel Xeon), summing to 9.9 min.", "Together these used 38 vCPU-hours."]}}